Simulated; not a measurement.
{"formula": "Bi2OS2", "space_group": "P4/nmm", "property": "point defect", "of": {"defect": "F on O's site"}, "method": {"name": "r²SCAN+rVV10 supercell at one k-point, searched from several starting structures in PBEsol, relaxed in VASP, given its energies by single points in our DFT code, corrected for its size, and set against HSE06's band edges", "program": "VASP 6.6.1 for the supercells' structures, with our DFT code for their energies, our DFT code for the band edges and the permittivity, and pydefect 0.10.1 for the correction", "known_error": "Twenty donors' levels were 0.15 eV from measured ones on average, but the seven deeper than 0.1 eV were 0.4 off and the worst 1.4; formation energies were 0.5 eV off for Schottky and Frenkel pairs, nearly all in halides, and a like calculation of neutral oxygen vacancies was 0.8 eV off. All those tests but the oxygen vacancies' had VASP's energies for the supercells, and not our DFT code's. The cells weren't relaxed again in our DFT code, which would usually change the energies only slightly."}, "notes": ["Only the nearest neighbours are listed, so longer bonds may be left out.", "The remaining notes are on the crystal's structure and ground state.", "The ground state's two gaps alone don't show whether spin–orbit coupling has inverted the bands.", "Without spin–orbit coupling, the gap in r²SCAN+rVV10 of a compound of Pb, Bi or Po can be far wider than the real one, as it is in PbTe and Bi₂Te₃.", "With spin–orbit coupling a gap in r²SCAN+rVV10 is usually too narrow, unless the bands are inverted, so it needn't be nearer the real one than the gap without."], "structure": {"origin_choice": 2, "cell": {"a": 3.948, "c": 13.913}, "sites": [["Bi", "2c", 0.25, 0.25, 0.0898], ["Bi", "2c", 0.25, 0.25, 0.6331], ["O", "2a", 0.75, 0.25, 0], ["S", "2c", 0.25, 0.25, 0.3924], ["S", "2c", 0.25, 0.25, 0.8129]], "relaxed_in": "r²SCAN+rVV10", "starting_structure": "a calculated one from the Materials Project"}, "values": {"host_band_gap_eV": 1.28, "stable_charges": [1, 0], "further_charges_may_be_stable": true, "transition_levels": [{"charges": "+1/0", "above_valence_band_eV": 1.28, "below_conduction_band_eV": 0.0, "kind": "shallow donor"}], "formation_energy_with_fermi_level_at_valence_band_top_eV": {"+1": -1.03, "0": 0.25}, "formation_energy_with_fermi_level_in_mid_gap_eV": -0.39, "growth_for_these_energies": {"favours_the_defect": "most", "chemical_potentials_from_elements_at_0_K_eV": {"F": -3.61, "O": -2.43}, "in_equilibrium_with": ["elemental Bi", "solid Bi₂S₃ from the Materials Project", "solid Bi₇O₅F₁₁ from the Materials Project"]}}, "ground_state": {"method": "r²SCAN+rVV10", "program": "our DFT code", "energy_above_hull_meV_per_atom": 0, "magnetic_order": "none"}, "notes_on_the_results": {"notes": ["Charges from +1 to −1 were calculated, in a supercell of 80 atoms whose images lie 11.2 Å apart. There, at one mean-value k-point, away from Γ, VASP relaxed eight defect structures with PBEsol, and then, with r²SCAN+rVV10, the best at each charge that the defect held. A relaxation stops, often at its first step in the second functional, once it is predicted to gain under 4 meV more in the first or 8 meV in the second, and that gain is counted. One that runs out of steps may have up to 50 meV left. The size correction (after Kumagai and Oba) uses a static permittivity of 27 to over 200 by axis.", "Aligned by the mean electrostatic potential, HSE06's valence-band top lies 0.19 eV below r²SCAN+rVV10's, and its conduction-band bottom 0.02 eV above r²SCAN+rVV10's, whose gap is 1.08 eV with the supercell's settings. These values leave out spin–orbit coupling, which narrows the ground state's gap by 0.59 eV. Unless it is said below, a deep level stays put while those edges move, so its depth changes by that edge's shift.", "The formation energies and levels are from single points in our DFT code with r²SCAN+rVV10, at the same k-point, on the structures that VASP relaxed: the perfect cell's and the defect's at a charge of +1. The elements' energies are our DFT code's too, as the chemical potentials are. The structures, the spins, the orbitals that decide which states count and the band masses are VASP's. So are r²SCAN's own gap and band edges above.", "The level (+1/0) is shallow: no deeper state of its electron was found by a search that began in PBEsol, and a hydrogen-like model with a calculated band mass of 0.28 free-electron masses binds it by under 0.01 eV.", "At a charge of +1, it has 4 Bi at 2.49 Å and 4 O at 2.77 Å, where O had 4 Bi at 2.34 Å and 4 O at 2.79 Å.", "At a charge of −1 each of the search's usual starting structures that settled in PBEsol left the extra electrons in its conduction band, which lies too low, or just below it, in an orbital that reaches far from the defect. In the perfect supercell, the best of nine other k-points puts the lowest empty level 1.11 eV higher than the usual one does. So four distorted starting structures were relaxed again at that k-point, whose total energies can't be set against the usual one's. None gave a settled structure with those electrons localised below the usual k-point's conduction band. A DX centre isn't ruled out.", "F₂ and O₂ are taken as no richer than at 1000 K and 1 bar, and all else is at 0 K. With the Fermi level less than 1.03 eV above the valence-band top its energy is below zero, so it would form until it had pushed the Fermi level back."]}, "run_times": {"this_property": ["Our DFT code, r²SCAN single point, 2 runs (10 atoms): 5 s (50 k-points) and 6 s (196 k-points) on 4 vCPUs.", "Our DFT code, r²SCAN single point with band energies, 7 runs (10 atoms): from 5 s (50 k-points, bands at 7 k-points) to 9 s (50 k-points, bands at 10 k-points) on 4 vCPUs, summing to 52 s.", "Our DFT code, HSE06 single point with band energies (10 atoms, 98 k-points, bands at 2 k-points): 31 s on 16 vCPUs (AMD EPYC).", "Our DFT code, r²SCAN DFPT Γ-point phonons, permittivity and Born charges with their ground state (10 atoms, 128 k-points, 672-point k-mesh for the field's response in a reduced basis): 4.5 min on 16 vCPUs (AMD EPYC).", "Our DFT code, r²SCAN DFPT Γ-point phonons with their ground state (10 atoms, 400 k-points): 4.0 min on 16 vCPUs (AMD EPYC).", "pydefect, finite-size charge corrections, 7 runs: 3 to 5 s each on 4 vCPUs (AMD EPYC), summing to 30 s.", "Our DFT code, r²SCAN+rVV10 single point, 2 runs (80 atoms, 1 k-point): 1.9 min and 6.1 min (charged cell) on 4 vCPUs (Intel Xeon).", "Our DFT code, r²SCAN+rVV10 single point with band energies (10 atoms, 128 k-points, bands at 4 k-points): 25 s on 4 vCPUs (Intel Xeon).", "Its runs, timed or not, include those on the perfect crystal, and any on an element, but not those behind its hull of competing phases."]}}